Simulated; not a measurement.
{"formula": "SiC", "space_group": "P3m1", "property": "self-trapping of a carrier as a small polaron", "of": {"carrier": "electron"}, "method": {"name": "r²SCAN supercell at one k-point, searched from several distortions in PBEsol, with the carrier's self-interaction avoided by taking its energy from an orbital of the distorted, neutral cell and its forces from a run with a twentieth of it", "program": "VASP 6.6.1, with our DFT code for the permittivities", "known_error": "In 34 cases in oxides and halides, of which only three were free holes, it agreed with measurement on whether a carrier traps itself."}, "notes": ["Only a few of the crystal's bonds and sites were distorted, so a trap elsewhere isn't ruled out.", "The remaining notes are on the crystal's structure and ground state.", "The gap in r²SCAN is typically 20 to 30% too narrow, by our tests."], "caution": "Some of these results are doubtful; see the notes after them.", "values": {"trapping_energy_eV": 0.0}, "structure": {"cell": {"a": 3.078, "c": 12.593}, "sites": [["Si", "1a", 0, 0, 0], ["Si", "1a", 0, 0, 0.4005], ["Si", "1b", "1/3", "2/3", 0.2001], ["Si", "1b", "1/3", "2/3", 0.6005], ["Si", "1c", "2/3", "1/3", 0.8003], ["C", "1a", 0, 0, 0.15], ["C", "1a", 0, 0, 0.5509], ["C", "1b", "1/3", "2/3", 0.3505], ["C", "1b", "1/3", "2/3", 0.7505], ["C", "1c", "2/3", "1/3", 0.9503]], "relaxed_in": "r²SCAN", "starting_structure": "a calculated one from the Materials Project"}, "ground_state": {"method": "r²SCAN", "program": "our DFT code", "energy_above_hull_meV_per_atom": 0, "magnetic_order": "none"}, "notes_on_the_results": {"notes": ["The supercell has 120 atoms, and its images lie 10.7 Å apart. In that cell, at one mean-value k-point, away from Γ, VASP relaxed four starting distortions with PBEsol, in which none bound the electron, and then the likeliest of them with r²SCAN. In r²SCAN, at that k-point, the undistorted cell's lowest empty orbital is 50% on Si and 50% on C, counting only what lies within spheres about the atoms, which would miss much of it if it is s-like.", "No self-trapped electron was found. From the likeliest starting structure it spread too far to count as localised in both functionals, even when the forces that it exerts on the atoms were artificially increased. So the trapping energy is given as 0. A large polaron, wider than the cell, isn't ruled out.", "A starting distortion around a single atom was calculated for Si, and for no other element. A lower state may have been missed, since the starting structures covered three of the five sites of Si.", "Another form of this crystal is 1 meV per atom lower, so this one may be unstable to a distortion that this supercell can't hold.", "The remaining notes are on the crystal's structure and ground state.", "Another structure of this formula is level with the crystal within the error of its estimate. The estimate rests on a stored DFT result in VASP's r²SCAN, shifted by a fit to the scale of our DFT code's r²SCAN. Only the shift depends on a structure that a learned potential relaxed."]}, "run_times": {"this_property": ["Our DFT code, r²SCAN single point (10 atoms, 144 k-points): 7 s on 4 vCPUs (AMD EPYC).", "Our DFT code, r²SCAN DFPT Γ-point phonons, permittivity and Born charges with their ground state (10 atoms, 144 k-points, further k-points of its own for the field's response): 15 s on 16 vCPUs (AMD EPYC)."]}}